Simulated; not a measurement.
{"formula": "Ca4In2N", "space_group": "I4_1/amd", "property": "phonon-limited electrical resistivity", "method": {"name": "Harmonic phonons and their coupling to the electrons by linear response in r²SCAN, without spin–orbit coupling, and then the Boltzmann equation, whose result our own script scales to the converged plasma energy", "program": "dft", "known_error": "In our tests it gave 0.35 to 1.6 times the measured resistivities of 37 compounds, and typically 0.85 times."}, "notes": ["The mesh of phonons stands for a supercell 15 Å wide. The electrons' smearing of 0.4 eV, with which the phonons were calculated, can hide a weak charge-density wave. For the sums over the Fermi surface, the phonons and their coupling were interpolated onto a much denser mesh.", "The resistivity that is given without an axis is the inverse of the conductivity's mean over directions, the mean free path is a mean too, and the plasma energy a root mean square.", "In our tests on 20 superconductors, λ in r²SCAN was typically 1.5 times the value inferred from experiment."], "caution": "Some of these results are doubtful; see the notes after them.", "structure": {"origin_choice": 2, "cell": {"a": 4.9, "c": 28.987}, "sites": [["Ca", "8e", 0, 0.25, 0.1242], ["Ca", "8e", 0, 0.25, 0.7939], ["In", "8e", 0, 0.25, 0.2847], ["N", "4a", 0, 0.75, 0.125]], "relaxed_in": "r²SCAN", "starting_structure": "a calculated one from the Materials Project"}, "values": {"resistivity_300K_microohm_cm": 41, "resistivity_by_axis_300K_microohm_cm": {"a": 31, "c": 110}, "resistivity_rise_300K_percent_per_K": 0.35, "resistivity_77K_microohm_cm": 7.8, "resistivity_of_8nm_wire_along_best_of_three_axes_300K_microohm_cm": 46, "current_weighted_mean_free_path_300K_nm": 11, "drude_lifetime_300K_fs": 18, "electronic_thermal_conductivity_by_wiedemann_franz_300K_W_per_m_K": 18, "plasma_energy_eV": 2.6, "plasma_energy_by_axis_eV": {"a": 3.0, "c": 1.5}, "root_mean_square_fermi_speed_1e6_m_per_s": 0.45, "states_of_both_spins_at_fermi_level_per_eV_per_atom": 0.31, "electron_phonon_coupling_lambda": 0.23, "transport_electron_phonon_coupling": 0.24, "phonon_energy_below_which_half_of_the_transport_coupling_lies_meV": 10, "phonon_energy_below_which_half_of_the_resistivity_at_77K_lies_meV": 10}, "ground_state": {"method": "r²SCAN", "program": "dft", "energy_above_hull_meV_per_atom": 0, "magnetic_order": "none"}, "notes_on_the_results": {"notes": ["The density of states is averaged over much less than 0.1 eV, and a mean over that range differs from it.", "In μΩ cm, the resistivity is 1207 times the transport coupling, λ_tr, over the square of the plasma energy in eV, times 0.97 for how fully 300 K excites the phonons, and times 0.95 for the rest: the current favours the states that scatter least, and the bands change within kT of the Fermi level. The rise with temperature and the value at 77 K are by Ziman's formula, which at 77 K lay 10 to 80% above the full Boltzmann equation in our tests.", "The wire is a square one along a, the best of three directions at right angles, whose walls scatter every electron diffusely. Wires in other directions may differ: in our two tests on cubic metals, they gave up to 7% more in NiAl, and about twice as much in ReO₃.", "The mean free path isn't scaled to the converged plasma energy, and its convergence with the mesh for the Fermi surface wasn't checked. With an eighth of the points on the mesh for the Fermi surface, the resistivity comes out 15% higher, and changes by up to 28% along single directions, and the wire's differs by 15%. That is usually mostly the coarser mesh's own error, and no error bar. The full mesh's density of states is within 3% of the converged one. The phonons' own mesh wasn't refined. The phonons were calculated directly at none of the wavevectors that would double the primitive cell, so an instability there could be missed."]}, "run_times": {"this_property": ["r²SCAN single point, 2 runs (14 atoms): 9 s (25 k-points) and 24 s (256 k-points) on 4 vCPUs (AMD EPYC).", "r²SCAN relaxation (14 atoms, 128 k-points, 3 steps): 10 s on 16 vCPUs (AMD EPYC).", "r²SCAN DFPT electron–phonon coupling with its ground state, Boltzmann resistivity and Eliashberg equations (14 atoms, 72 k-points, 9-point q-mesh, 1,944-point fine k- and q-mesh): 2.2 h on 60 vCPUs (Intel Xeon).", "Together these used 131 vCPU-hours."]}}